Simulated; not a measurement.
{"formula": "La5GaSe8", "space_group": "I-4", "property": "Raman spectrum", "method": {"name": "harmonic modes at Γ, from force constants by displacements in r²SCAN+rVV10, and Born charges and Raman tensors by perturbation theory in r²SCAN, with Placzek's formula for a powder's areas at 532 nm and 300 K, off resonance", "program": "The DFT code, with our own scripts for the modes, their symmetries and their areas", "known_error": "In our tests on 40 insulators, half of 110 measured Raman lines were met within 1.4%, and nine in ten within 7%; the line of largest area was the one that is measured strongest in 8 of 10 crystals (whose spectra we took from memory), and no efficiency was set against a measured one."}, "notes": ["Strongest means of largest area. Widths aren't calculated, and a narrow line may stand taller.", "Only a few kinds of bond are examined in naming a mode's motion, so it may also stretch others.", "Stability away from Γ wasn't calculated.", "The remaining notes are on the crystal's structure and ground state.", "The gap in r²SCAN+rVV10 is typically 20 to 30% too narrow, by our tests."], "caution": "Some of these results are doubtful; see the notes after them.", "values": {"lines_allowed_by_symmetry": 29, "strongest_line_cm-1": 121, "strongest_line_percent_of_area": 15, "strongest_line_efficiency_1e-9_per_cm_per_sr": 660, "total_efficiency_1e-9_per_cm_per_sr": 4400, "lines": [{"frequency_cm-1": 45, "symmetry": "B", "area_percent_of_strongest": null, "kinetic_energy_and_motion": "Ga 83%"}, {"frequency_cm-1": 52, "symmetry": "E", "area_percent_of_strongest": 5, "kinetic_energy_and_motion": "Ga 68%, Se 18%"}, {"frequency_cm-1": 72, "symmetry": "A", "area_percent_of_strongest": 18, "kinetic_energy_and_motion": "La 81%, Se 19%"}, {"frequency_cm-1": 77, "symmetry": "E", "area_percent_of_strongest": 57, "kinetic_energy_and_motion": "Se 71%, La 18%"}, {"frequency_cm-1": 80, "symmetry": "B", "area_percent_of_strongest": 8, "kinetic_energy_and_motion": "La 75%, Se 22%"}, {"frequency_cm-1": 82, "symmetry": "A", "area_percent_of_strongest": 48, "kinetic_energy_and_motion": "La 71%, Se 29%"}, {"frequency_cm-1": 83, "symmetry": "E", "area_percent_of_strongest": 30, "kinetic_energy_and_motion": "La 62%, Se 35%"}, {"frequency_cm-1": 90, "symmetry": "B", "area_percent_of_strongest": 9, "kinetic_energy_and_motion": "La 57%, Se 37%"}, {"frequency_cm-1": 101, "symmetry": "E", "area_percent_of_strongest": 2, "kinetic_energy_and_motion": "Se 56%, La 37%"}, {"frequency_cm-1": 105, "symmetry": "A", "area_percent_of_strongest": 30, "kinetic_energy_and_motion": "Se 61%, La 39%"}, {"frequency_cm-1": 107, "symmetry": "E", "area_percent_of_strongest": 17, "kinetic_energy_and_motion": "Se 62%, La 35%"}, {"frequency_cm-1": 108, "symmetry": "B", "area_percent_of_strongest": 39, "kinetic_energy_and_motion": "La 57%, Se 42%"}, {"frequency_cm-1": 113, "symmetry": "A", "area_percent_of_strongest": 5, "kinetic_energy_and_motion": "Se 83%, La 17%"}, {"frequency_cm-1": 118, "symmetry": "B", "area_percent_of_strongest": 4, "kinetic_energy_and_motion": "La 51%, Se 47%"}, {"frequency_cm-1": 121, "symmetry": "A", "area_percent_of_strongest": 100, "kinetic_energy_and_motion": "Se 71%, La 29%"}, {"frequency_cm-1": 127, "symmetry": "E", "area_percent_of_strongest": 7, "kinetic_energy_and_motion": "Se 55%, La 44%; stretches La–Se"}, {"frequency_cm-1": 138, "symmetry": "E", "area_percent_of_strongest": 10, "kinetic_energy_and_motion": "Se 58%, La 42%; stretches La–Se"}, {"frequency_cm-1": 138, "symmetry": "B", "area_percent_of_strongest": 32, "kinetic_energy_and_motion": "Se 88%"}, {"frequency_cm-1": 145, "symmetry": "E", "area_percent_of_strongest": 21, "kinetic_energy_and_motion": "Se 76%, La 23%; stretches La–Se"}, {"frequency_cm-1": 145, "symmetry": "B", "area_percent_of_strongest": 21, "kinetic_energy_and_motion": "Se 86%; stretches La–Se"}, {"frequency_cm-1": 145, "symmetry": "A", "area_percent_of_strongest": 53, "kinetic_energy_and_motion": "Se 74%, La 26%; stretches La–Se"}, {"frequency_cm-1": 149, "symmetry": "B", "area_percent_of_strongest": 4, "kinetic_energy_and_motion": "La 67%, Se 32%; stretches La–Se"}, {"frequency_cm-1": 153, "symmetry": "B", "area_percent_of_strongest": 7, "kinetic_energy_and_motion": "Se 96%; stretches La–Se"}, {"frequency_cm-1": 155, "symmetry": "E", "area_percent_of_strongest": 8, "kinetic_energy_and_motion": "La 70%, Se 29%; stretches La–Se"}, {"frequency_cm-1": 157, "symmetry": "A", "area_percent_of_strongest": 76, "kinetic_energy_and_motion": "Se 65%, La 35%; stretches La–Se"}, {"frequency_cm-1": 159, "symmetry": "A", "area_percent_of_strongest": 11, "kinetic_energy_and_motion": "Se 100%"}, {"frequency_cm-1": 172, "symmetry": "A", "area_percent_of_strongest": 4, "kinetic_energy_and_motion": "Se 98%; stretches La–Se"}, {"frequency_cm-1": 172, "symmetry": "E", "area_percent_of_strongest": 7, "kinetic_energy_and_motion": "Se 96%; stretches La–Se"}, {"frequency_cm-1": 174, "symmetry": "B", "area_percent_of_strongest": 37, "kinetic_energy_and_motion": "Se 99%"}], "optical_modes_by_where_symmetry_allows_them": {"Raman": "9A", "Raman and infrared": "10B + 10E"}, "mean_electronic_permittivity": 9.03}, "structure": {"cell": {"a": 9.078, "c": 9.039}, "sites": [["La", "2a", 0, 0, 0], ["La", "8g", 0.1309, 0.2482, 0.6206], ["Ga", "2c", 0, 0.5, 0.25], ["Se", "8g", 0.0747, 0.1718, 0.2983], ["Se", "8g", 0.0754, 0.321, 0.9409]], "relaxed_in": "r²SCAN+rVV10", "starting_structure": "a calculated one from the Alexandria database"}, "ground_state": {"method": "r²SCAN+rVV10", "program": "dft", "energy_above_hull_meV_per_atom": 37, "magnetic_order": "none"}, "notes_on_the_results": {"notes": ["Its lines under 50 cm⁻¹ aren't counted among the strongest, in the shares or in the efficiencies. They lie close to the laser's own line, and their areas go nearly as the inverse square of an unsure frequency. As calculated, and in percent of the strongest line above 50 cm⁻¹, the area is 28 at 45 cm⁻¹.", "The line at 157 cm⁻¹ is 76% as strong as the strongest, so the calculation's error could make them change places.", "In the vibration at 121 cm⁻¹, with the largest move of an atom taken as 0.1 Å, the first-order changes of length include −0.07 to +0.11 Å for La–Se (3.01 to 3.28 Å long, and changing most at 3.04).", "For the three strongest lines above 50 cm⁻¹, the sites with at least 15% of the kinetic energy are: Se2 (42%), Se1 (29%) and La2 (29%) in the A line at 121 cm⁻¹; Se2 (53%) and La2 (35%) in the A line at 157 cm⁻¹; Se1 (57%) in the E line at 77 cm⁻¹. An element's sites are numbered in the structure's order.", "With a least direct gap of only 1.73 eV in r²SCAN+rVV10, the Raman strengths are rough, and in our test a gap of 1.2 eV gave ZnO the wrong strongest line. They grow fast as a gap narrows, so any error in the gap shows in them, and a laser of 2.33 eV that is near the real gap, or above it, gives other strengths, by resonance.", "Polar modes are given at their transverse frequencies, with only the Raman area that is scattered within about 15 cm⁻¹ of those. Their longitudinal and oblique waves scatter at other frequencies, up to 208 cm⁻¹, and are left out of the lines, the total and the shares."]}, "run_times": {"this_property": ["r²SCAN+rVV10 finite-difference Γ-point phonons with their ground state (14 atoms, 45 k-points): 86 s on 16 vCPUs (AMD EPYC).", "r²SCAN DFPT permittivity and Born charges with their ground state (14 atoms, 45 k-points, further k-points of its own for the field's response): 50 s on 16 vCPUs (Intel Xeon).", "r²SCAN DFPT Raman tensors and χ⁽²⁾ with their ground state (14 atoms, 3×3×3 k-mesh, 5×5×5 k-mesh for the density and further k-points of its own for the field's response): 11 min on 16 vCPUs (Intel Xeon).", "Together these used 3.6 vCPU-hours."]}}